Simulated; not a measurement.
{"formula": "InAtBr", "space_group": "Cm", "property": "refractive index and optical absorption", "method": {"name": "r²SCAN with spin–orbit coupling, by independent particles, with the shift that would give HSE06's gap without the coupling, and without excitons, local fields or phonons", "program": "dft", "known_error": "In our tests it missed 15 measured gaps of compounds of Tl, Pb or Bi by 0.4 eV on average, mostly too low, and eight refractive indices were 4% too high."}, "notes": ["Each transition is smeared by 0.1 eV, which limits how well an onset is placed.", "The remaining notes are on the crystal's structure and ground state.", "Nearly all the compounds of At from which the hull is built are copies of like elements' compounds, so a missing competing phase is likelier than usual.", "Spin–orbit coupling, left out unless a result names it, is strong in At. In our r²SCAN tests it raised four astatides' formation energies by 0.2 eV per At atom, lowered KAtF₄'s by as much, and narrowed the astatides' gaps by up to 0.9 eV.", "The gap in r²SCAN+rVV10 is typically 20 to 30% too narrow, by our tests.", "With spin–orbit coupling a gap in r²SCAN+rVV10 is usually too narrow, so it needn't be nearer the real one than the gap without."], "caution": "The crystal's structure or ground state is in some doubt; see the notes after the results.", "structure": {"cell": {"a": 8.949, "b": 11.138, "c": 6.203, "beta": 128.73}, "sites": [["In", "2a", 0, 0, 0], ["In", "2a", 0.4647, 0, 0.9487], ["At", "4b", 0.1969, 0.212, 0.0804], ["Br", "2a", 0.6441, 0, 0.586], ["Br", "2a", 0.9658, 0, 0.3841]], "relaxed_in": "r²SCAN+rVV10", "starting_structure": "a guess, made by putting other elements into another crystal's structure, with its cell estimated from like compounds, by learned potentials and a fit to DFT's volumes"}, "values": {"refractive_index_at_long_wavelengths": 2.32, "electronic_permittivity": 5.37, "refractive_index_at_589_nm": 2.6, "refractive_index_at_589_nm_by_polarisation": {"at 25° from c": 2.25, "at 13° from a": 2.55, "along b": 2.94}, "birefringence_at_long_wavelengths": 0.418, "birefringence_at_589_nm": 0.691, "abbe_number": null, "onset_of_direct_absorption_at_1_per_μm_eV": 2.68, "onset_above_band_gap_eV": 0.32, "onset_of_direct_absorption_at_10_per_μm_eV": 2.73, "direct_absorption_at_589_nm_per_μm": 0, "efficiency_of_an_ideal_solar_cell_0.5_μm_thick_by_direct_absorption_percent": 7.9}, "ground_state": {"method": "r²SCAN+rVV10", "program": "dft", "energy_above_hull_meV_per_atom": 36, "magnetic_order": "none"}, "notes_on_the_results": {"notes": ["Every transition is moved up by 0.45 eV, which without the coupling would make the least direct gap 3.07 eV, as in HSE06. The coupling narrows r²SCAN's least direct gap by 0.39 eV, to 2.23 eV, which the shift makes 2.68 eV. It narrows r²SCAN's band gap by 0.35 eV, and the same change turns the 2.71 eV in HSE06 into 2.36 eV.", "Up to 10 eV, the mean ε₂, smoothed by 0.1 eV, has peaks of 5.5 at 3.0 eV, 5.6 at 4.0 eV and 5.4 at 5.9 eV.", "The mean index rises by 0.4374 from 656 to 486 nm, for an Abbe number of 3.7, which doesn't count, since the crystal absorbs at or near those wavelengths.", "Sunlight (AM1.5G) offers 8.0 mA/cm² above the band gap of 2.36 eV, of which a film 500 nm thick on a mirror, with no reflection at its front, absorbs 4.2 by direct transitions. With only the radiative loss of a perfect absorber with that gap, a film's efficiency would be 7.9%. With so indirect a gap a real film also absorbs with a phonon's help, as silicon does, and could be far more efficient.", "Without the coupling, by the same functional and shift, absorption would reach 1 per μm at 3.07 eV, which is 0.36 eV above its band gap of 2.71 eV; the index at 589 nm would be 2.44; the Abbe number would be 7.9; a film's efficiency would be 3.2%.", "The remaining notes are on the crystal's structure and ground state.", "The crystal's relaxation moved far from the starting structure.", "The crystal's relaxation began in space group P1 with 6 atoms in the primitive cell, and ended within 0.03 Å of the higher symmetry of space group Cm."]}, "run_times": {"this_property": ["r²SCAN single point, 2 runs (6 atoms): 24 s (45 k-points) and 73 s (175 k-points) on 4 vCPUs (Intel Xeon).", "r²SCAN single point with band energies (6 atoms, 45 k-points, bands at 162 k-points): 35 s on 16 vCPUs (Intel Xeon).", "r²SCAN single point with band energies, 2 runs (6 atoms, 45 k-points): 60 s (bands at 60 k-points) and 65 s (bands at 66 k-points) on 4 vCPUs (Intel Xeon).", "HSE06 single point with band energies (6 atoms, 45 k-points, bands at 10 k-points): 61 s on 16 vCPUs (Intel Xeon).", "r²SCAN+SOC single point with band energies (6 atoms, 45 k-points, with a search for the band edges over many further k-points): 4.5 min on 16 vCPUs (Intel Xeon).", "r²SCAN+SOC single point with independent-particle optics (6 atoms, 5×5×5 k-mesh, 10×10×10 k-mesh for the optics, 82 empty bands): 46 min on 16 vCPUs (Intel Xeon).", "r²SCAN single point with independent-particle optics (6 atoms, 5×5×5 k-mesh, 10×10×10 k-mesh for the optics, 41 empty bands): 2.8 min on 16 vCPUs (Intel Xeon).", "r²SCAN single point with independent-particle optics (6 atoms, 80 k-points, 41 empty bands, k·p interpolation between the k-points): 15 min on 4 vCPUs (Intel Xeon).", "Together these used 16 vCPU-hours."]}}